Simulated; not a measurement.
{"molecule": "AlBrI", "what": "The cross section and rate for the ionisation of bromoiodoaluminium by electrons, with its polarisability, in the gas", "formula": "AlBrI", "about": "Each species is calculated as one molecule in vacuum, in its lowest form found. Molecules are chosen to fill series, and some have never been made.", "series": ["The ions of MBrI, in the gas", "The ions of AlIX, in the gas", "The ions of AlBrX, in the gas", "The ions of AlBrₙI, in the gas", "The ions of AlBr₂₋ₙIₙ, in the gas", "The ions of AlBrIₙ, in the gas"], "method": {"structure": "The lowest form found of the neutral, a doublet, from starts that the learned potential OrbMol-v2 proposed. It was relaxed in ωB97X-D3(BJ), in PySCF.", "cross_section": "The binary-encounter-Bethe (BEB) model of Kim and Rudd (Phys. Rev. A 50, 3954), a formula with no fitted constant, on the binding and kinetic energies of Hartree–Fock orbitals from PySCF 2.15.1. Those are in def2-TZVP. The level with the largest share (93%) of the orbital that ωB97X-D3(BJ)'s ion lacks is moved to ωB97M-V's vertical ionisation energy, as is any that lies above that, and the others keep Hartree–Fock's energies, which are often too deep. The rates depend strongly on those levels, so they're rougher than the peak. It's the total over all the ions that a collision gives, but leaves out excitation followed by autoionisation. Orbitals of like energies are listed together. Atoms beyond Ne have that basis uncontracted, and SBKJC core potentials, after Huo and Kim (Chem. Phys. Lett. 319, 576). Ionisation from those cores is left out.", "on_G₀W₀'s_levels": "The same sum, on ωB97X-D3(BJ)'s orbitals in that basis, with their binding energies from PySCF's G₀W₀ (density-fitted, by analytic continuation), and with no level moved. Each estimates a band of the photoelectron spectrum, without spin–orbit coupling, though beyond about 20 eV a real band often breaks up into satellites. Levels that DFT puts deeper than 40 eV only keep DFT's energies, and are marked so. A level's make-up is Löwdin's, in the free atoms' orbitals. Each spin has levels of its own, which only roughly stand for the ion's multiplets.", "dipole_and_polarisability": "ωB97M-V without its VV10 term, in PySCF, with all electrons in x2c-TZVPPall and diffuse functions. The polarisability is the electronic part alone, from the dipole in small static fields."}, "checks_against_measurements": ["On 13 measured peak cross sections of main-group molecules (etchants, CO2 and halides of Si, Ga, Ge and Sn), BEB on Hartree–Fock's levels is off by a mean of 1.54 Å² (20.6%), and it misses the limits that were set beforehand (20% in values, 50% in their differences, and 85% of those with the right sign). Its mean signed error is -9.8%, and its largest is 3.71 Å². Its differences between related molecules are 38% off, and 10 of the 11 that are clearly not zero have the right sign. On those 13, BEB on G₀W₀'s levels is off by 22.7%, and misses the limits too. On 7 more (alcohols, oxides of nitrogen and C2H2), which are too few to judge, the two are off by 12.5% and 20.6%, or 16.1% and 19.5% with a rough value for SiMe4.", "The rates, and the cross sections away from the peak, aren't checked.", "On 240 measured photoelectron bands up to 20 eV, of 50 small closed-shell molecules with no metal (matched in order), G₀W₀ is off by a mean of 0.24 eV (1.6%) and at most 1.0 eV, which passes the limit of 3% that was set beforehand. On 58 measured first bands of closed shells, many with heavy atoms, G₀W₀ is off by a mean of 0.15 eV (1.3%) and at most 0.5 eV, which passes the limit of 3% that was set beforehand. Radicals' aren't checked.", "On 16 measured polarisabilities (of hydrides, halides, three metallocenes and OsO4), ωB97M-V is off by a mean of 0.31 Å³ (3.6%), which passes the limit of 6% that was set beforehand, as do its trends. It had no case like this one, so this counts as unchecked."], "vertical_ionisation_energy_eV": {"ωB97M-V": 8.15, "PBE0-D3(BJ)": 8.27, "r²SCAN-D4": 8.29, "B2GP-PLYP-D3(BJ)": 8.15, "CCSD(T)": 8.14}, "Hartree–Fock_orbitals_[binding_eV,kinetic_eV,electrons]": [[8.9, 12.4, 1, "moved to the ionisation energy"], [10.5, 13.2, 4], [11.8, 16.3, 3], [12.1, 15.2, 2], [12.7, 14.9, 1], [14.4, 13.5, 1], [15.2, 12.0, 1], [24.5, 9.9, 2], [28.1, 12.9, 2]], "BEB_cross_section_Å²": {"10 eV": 0.333, "12 eV": 1.22, "15 eV": 3.65, "20 eV": 7.01, "30 eV": 10.5, "50 eV": 12.4, "70 eV": 12.1, "100 eV": 11.1, "200 eV": 7.97, "500 eV": 4.34, "1000 eV": 2.55}, "its_peak": {"eV": 54, "Å²": 12.4}, "BEB_rate_coefficient_for_Maxwellian_electrons_m³_per_s": {"kT = 2 eV": {"value": 6.9e-16, "with_the_methods'_highest_and_lowest_ionisation_energies": [6.6e-16, 7e-16]}, "kT = 3 eV": {"value": 4.7e-15, "with_the_methods'_highest_and_lowest_ionisation_energies": [4.6e-15, 4.8e-15]}, "kT = 5 eV": {"value": 2.6e-14, "with_the_methods'_highest_and_lowest_ionisation_energies": [2.6e-14, 2.6e-14]}, "kT = 10 eV": {"value": 1.1e-13, "with_the_methods'_highest_and_lowest_ionisation_energies": [1.1e-13, 1.1e-13]}}, "on_G₀W₀'s_levels": {"G₀W₀_levels_[binding_eV,kinetic_eV,electrons,make-up]": [[8.5, 12.5, 1, "35% Al 3s, 26% Al 3p"], [10.2, 13.8, 3, "83% I 5p"], [10.4, 13.2, 1, "87% I 5p"], [11.3, 16.1, 3, "81% Br 4p"], [11.5, 15.3, 1, "72% Br 4p"], [11.7, 15.0, 1, "45% I 5p, 39% Br 4p"], [12.1, 15.2, 1, "46% I 5p, 39% Br 4p"], [13.8, 12.9, 1, "47% Br 4p, 24% Al 3s"], [14.3, 11.9, 1, "40% Br 4p, 33% Al 3s"], [21.3, 10.1, 2, "84% I 5s"], [24.1, 13.1, 2, "86% Br 4s"]], "BEB_cross_section_Å²": {"10 eV": 0.239, "12 eV": 1.4, "15 eV": 4.06, "20 eV": 7.57, "30 eV": 11.4, "50 eV": 13.3, "70 eV": 12.9, "100 eV": 11.7, "200 eV": 8.43, "500 eV": 4.57, "1000 eV": 2.68}, "its_peak": {"eV": 53, "Å²": 13.3}, "BEB_rate_coefficient_for_Maxwellian_electrons_m³_per_s": {"kT = 2 eV": 7.2e-16, "kT = 3 eV": 5.1e-15, "kT = 5 eV": 2.8e-14, "kT = 10 eV": 1.2e-13}, "agreement": "Its first level, at 8.51 eV, is 4% above ωB97M-V's vertical ionisation energy without its spin–orbit shift. Its peak is 7% above that on Hartree–Fock's levels, and its rate at kT = 3 eV is 7% above theirs."}, "in_ωB97M-V": {"dipole_moment_D": 1.42, "mean_polarisability_Å³": 13.6}, "atoms_in_ωB97X-D3(BJ)_Å": "Al 0.000 0.000 0.000; Br -0.443 1.225 1.843; I 2.353 -0.393 -0.600", "run_times": ["ωB97X-D3(BJ) relaxations of a neutral species, with its vibrations, and its single points in four functionals and with spin–orbit coupling, and its ions at that structure, its Hartree–Fock orbitals and its dipole in small fields, in PySCF (3 atoms): 232 s on 4 vCPUs (AMD EPYC).", "ωB97X-D3(BJ) single points of a neutral and its cation, with the neutral's Hartree–Fock orbitals and G0W0 levels, in PySCF (3 atoms): 43 s on 4 vCPUs (Intel Xeon)."]}